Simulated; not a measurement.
{"material": "Pm-3m HfIr₃(111) on P6₃/mmc Ti₂AlC(0001)", "family": "joints between two conductors", "design": {"substrate": "Ti2AlC", "film": "HfIr3", "fit": 1}, "method": "One abrupt interface between two stoichiometric slabs in vacuum, at 0 K, with the film strained to the substrate. Indices are on the axes of each space group's standard setting. Each crystal was relaxed beforehand in r²SCAN+rVV10 in VASP. The learned potential PET-MAD ranked its faces and endings, and with D3 chose the arrangement, and but for magnetic metals and some other magnets set the film's thinning and inner displacements and each slab's far face, which DFT holds as they are. r²SCAN+rVV10 in our DFT code (PAW, 480 eV, dipole correction) relaxed up to 6 Å on each side of the interface, and the same atoms of each slab alone, for up to three pairs of endings. The values are those of the pair with the highest work of separation less the cost of its two cuts, which is the potential's less what the bare slabs gain in DFT.", "check_against_measurements": {"summary": "The works were compared with published values for 30 pairs. The 6 pairs of solid elements, whose values rest on estimated surface energies, were 0.27 J/m² off (root mean square), but the 24 of a metal on a carbide, nitride or boride, mostly measured as liquid drops and then raised by 28% (the median by which the solid metals' calculated surface energies exceed their liquids' measured surface tensions), were 1.3 J/m² too high on average, and their differences hardly beat predicting none (1.15 against 1.26 J/m²). The work functions of 41 faces, nearly all of elements, were 0.31 eV off, and 0.11 eV too low on average. Works between other compounds, and the distance, are unchecked. About a fifth of the library was added after this comparison: most of its magnets, ordered alloys and semimetals, every crystal of over 24 atoms, and those with Pr, Nd or a noble gas.", "properties": {"work of separation": {"bar": "missed, with an error in a change of 1.18 J/m², against a bar of 0.45 and 1.44 for predicting no change", "least_change_taken_as_resolved": "1.45 J/m²"}, "contact potential": {"bar": "missed, with an error in a change of 0.41 eV, against a bar of 0.30 and 0.82 for predicting no change", "least_change_taken_as_resolved": "0.45 eV"}}}, "warnings": ["Nothing tests how far the two crystals would react in time, or whether this interface could be grown. Other faces, endings or oxygen contents can give very different values."], "substrate": {"formula": "Ti2AlC", "space_group": "P6_3/mmc", "lattice_lengths_A": [3.052, 3.052, 13.682], "face": "(0001)", "cells_in_the_ending": 1, "outer_planes_before_relaxing": "Ti, C at 1.1 Å, Ti at 2.3 Å", "on_the_relaxed_bare_face": "each element's outermost atom lies at a depth of 0.0 Å for Ti, 1.1 Å for C and 4.6 Å for Al", "bare_work_function_eV": 4.82}, "film": {"formula": "HfIr3", "space_group": "Pm-3m", "lattice_lengths_A": [3.926, 3.926, 3.926], "face": "(111)", "cells_in_the_ending": 1, "outer_planes_before_relaxing": "HfIr₃, HfIr₃ at 2.3 Å", "on_the_relaxed_bare_face": "each element's outermost atom lies at a depth of 0.0 Å for Hf and 0.1 Å for Ir", "note": "The lattice lengths are the unstrained crystal's, and the bare levels the strained film's.", "bare_work_function_eV": 4.99}, "fit": "1 cell of HfIr₃(111) on 3 of Ti₂AlC(0001), with [1-10] along [1-100], in 24.2 Å² and 48 atoms; the film is strained by −4.8% and −4.8% in the plane and +1.9% along its normal", "values": {"work_of_separation_J_per_m2": 5.71, "shortest_distance_across_A": 2.57, "contact_potential_eV": 0.18}, "standard_errors": {}, "definitions": {"work_of_separation_J_per_m2": "The energy to part the interface into two relaxed slabs, with the film still strained.", "shortest_distance_across_A": "The shortest distance between an atom of the substrate and one of the film.", "contact_potential_eV": "The film's work function less the substrate's, on the bare faces that join."}, "search": ["the learned potential PET-MAD, with D3's dispersion, relaxed 32 placings of 2 pairs of endings, and has a work of separation of 6.09 J/m² for this one", "Ti₂AlC ends, before relaxing and in one cell of its face, in Ti, C at 1.1 Å, Ti at 2.3 Å", "HfIr₃ ends, before relaxing and in one cell of its face, in HfIr₃, HfIr₃ at 2.3 Å"], "other_endings": ["in the same DFT with Ti₂AlC ending in Al, Ti at 2.3 Å, which ranks 1.50 J/m² behind: contact potential +0.73 eV and work of separation 4.24 J/m², with a bare work function of 4.27 eV for Ti₂AlC and Ir–Al nearest across (its joined cell's furthest atom, of Ir, moved 0.94 Å)"], "bonding": "shortest distance across 2.57 Å (Ir–Ti, the film's atom first); contacts within 1.17 times their covalent radii and 0.7 Å of both atoms' shortest: Ir–Ti 28.9 per nm² at 2.57–3.33 Å, Hf–Ti 4.1 per nm² at 2.80 Å", "structure": {"cell_A": [[0.0, 5.286, 0.0], [-4.578, -2.643, 0.0], [0.0, 0.0, 38.4]], "symbols": "Al Ti C Ti Al Ti C Ti Al Ti C Ti Al Ti C Ti Al Ti C Ti Al Ti C Ti Hf Ir Ir Ir Hf Ir Ir Ir Hf Ir Ir Ir Hf Ir Ir Ir Hf Ir Ir Ir Hf Ir Ir Ir", "substrate_atoms": 24, "positions_from_the_learned_potential_A": [[-3.05, 1.76, 6.54], [-1.52, 0.88, 8.78], [-3.05, -0.0, 9.94], [-3.05, 1.76, 11.08], [-1.53, 0.88, 13.33], [-3.04, 1.75, 15.59], [-3.04, -0.0, 16.72], [-1.47, 0.88, 17.95], [-4.57, -0.88, 6.54], [-3.05, 3.52, 8.78], [-4.58, 2.64, 9.94], [-4.58, -0.88, 11.08], [-3.05, -1.76, 13.33], [-0.01, 1.77, 15.58], [-4.58, 2.63, 16.69], [-3.14, -1.75, 17.82], [-1.52, 4.4, 6.54], [-4.58, 0.88, 8.78], [-1.52, 2.64, 9.94], [-1.52, 4.4, 11.08], [0.0, 3.52, 13.33], [-1.52, 4.4, 15.59], [-1.54, 2.65, 16.76], [-4.56, 0.86, 17.92], [-4.02, 0.74, 31.86], [-1.73, 2.06, 31.84], [-1.73, -0.57, 31.85], [-4.03, -1.9, 31.85], [-0.97, 0.75, 29.57], [-3.26, -0.57, 29.57], [-3.26, 2.07, 29.57], [-0.97, 3.39, 29.57], [-2.49, 3.39, 27.27], [-0.21, 4.71, 27.27], [-0.21, 2.07, 27.27], [-2.49, 0.75, 27.27], [-4.02, 0.75, 25.02], [-1.73, 2.07, 24.94], [-1.73, -0.57, 24.94], [-4.03, -1.89, 24.94], [-0.97, 0.76, 22.54], [-3.26, -0.56, 22.7], [-3.26, 2.06, 22.69], [-0.94, 3.4, 22.66], [-2.48, 3.38, 20.54], [-0.25, 4.74, 20.14], [-0.22, 2.05, 20.05], [-2.61, 0.75, 20.25]], "relaxed_positions_A": [[-3.05, 1.76, 6.54], [-1.52, 0.88, 8.78], [-3.05, -0.0, 9.94], [-3.05, 1.76, 11.08], [-1.53, 0.88, 13.33], [-3.01, 1.74, 15.6], [-3.01, -0.02, 16.73], [-1.46, 0.87, 17.98], [-4.57, -0.88, 6.54], [-3.05, 3.52, 8.78], [-4.58, 2.64, 9.94], [-4.58, -0.88, 11.08], [-3.05, -1.76, 13.33], [0.03, 1.76, 15.6], [-4.53, 2.63, 16.72], [-3.03, -1.76, 17.87], [-1.52, 4.4, 6.54], [-4.58, 0.88, 8.78], [-1.52, 2.64, 9.94], [-1.52, 4.4, 11.08], [0.0, 3.52, 13.33], [-1.48, 4.41, 15.61], [-1.49, 2.65, 16.74], [-4.52, 0.87, 17.95], [-4.34, 0.8, 31.95], [-2.05, 2.11, 31.94], [-2.05, -0.51, 31.94], [-4.35, -1.85, 31.94], [-1.29, 0.8, 29.66], [-3.58, -0.52, 29.66], [-3.58, 2.12, 29.66], [-1.29, 3.45, 29.66], [-2.82, 3.45, 27.36], [-0.53, 4.77, 27.36], [-0.53, 2.13, 27.36], [-2.82, 0.8, 27.36], [-4.34, 0.81, 25.11], [-2.05, 2.12, 25.01], [-2.05, -0.51, 25.01], [-4.35, -1.84, 25.02], [-1.3, 0.81, 22.53], [-3.6, -0.48, 22.77], [-3.6, 2.11, 22.77], [-1.26, 3.45, 22.75], [-2.83, 3.47, 20.67], [-0.57, 4.78, 20.12], [-0.53, 2.15, 20.14], [-2.88, 0.84, 20.12]], "largest_force_eV_per_A": 0.022}, "run_times": ["structure search with the learned potential PET-MAD and D3 (48 atoms): 87 s on 16 vCPUs (AMD EPYC).", "r²SCAN+rVV10 relaxation of a slab in our DFT code, 5 runs (24 to 48 atoms): 16 to 250 s each on 16 vCPUs (AMD EPYC, Intel Xeon).", "r²SCAN+rVV10 single point of a slab in our DFT code, 5 runs (24 to 48 atoms): 18 to 203 s each on 16 vCPUs (AMD EPYC, Intel Xeon)."]}